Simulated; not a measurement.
{"formula": "C20H14O2", "space_group": "P-1", "property": "point defect", "of": {"defect": "O vacancy"}, "method": {"name": "DD-RSH-CAM supercell at one k-point, with the atoms held where r²SCAN+rVV10 left them after a search in PBEsol, and corrected for its size", "program": "VASP 6.6.1, with our DFT code for the band gap and the permittivities, and pydefect 0.10.1 for the correction", "known_error": "Seven anion vacancies' levels were 0.2 eV from measured ones on average."}, "notes": ["Charges from +2 to −2 were calculated, in a supercell of 108 atoms whose images lie 9.9 Å apart. There, at one mean-value k-point, away from Γ, VASP relaxed eleven defect structures with PBEsol, and then, with r²SCAN+rVV10, the best at each charge that the defect held. A relaxation stops, often at its first step in the second functional, once it is predicted to gain under 4 meV more in the first or 8 meV in the second, and that gain is counted. One that runs out of steps may have up to 50 meV left. The size correction (after Kumagai and Oba) uses a static permittivity of 2.8 to 4.4 by axis.", "Each charge's spin was chosen at a k-point that splits degenerate levels, and in PBEsol unless another came close there, so a higher one may be the true one.", "In our tests on nine oxides of Zn, Cd or main-group metals, DD-RSH-CAM's gap was always wider than the measured one, by 0.7 eV on average. So this gap may be too wide, and levels may lie nearer one edge or both than is given.", "The remaining notes are on the crystal's structure and ground state.", "In a crystal of molecules, the gap in r²SCAN+rVV10 was typically 35 to 45% narrower than by G₀W₀ in our tests."], "caution": "Some of these results are doubtful; see the notes after them.", "values": {"host_band_gap_eV": 4.95, "stable_charges": [1, 0], "further_charges_may_be_stable": true, "transition_levels": [{"charges": "+1/0", "above_valence_band_eV": 1.83, "below_conduction_band_eV": 3.12}]}, "structure": {"cell": {"a": 6.359, "b": 7.184, "c": 8.686, "alpha": 68.93, "beta": 82.37, "gamma": 63.92}, "sites": [["C", "2i", 0.0099, 0.1834, 0.1372], ["C", "2i", 0.0321, 0.2068, 0.2852], ["C", "2i", 0.1636, 0.213, 0.0104], ["C", "2i", 0.2087, 0.262, 0.3074], ["C", "2i", 0.2454, 0.2656, 0.4713], ["C", "2i", 0.3407, 0.2658, 0.0328], ["C", "2i", 0.3538, 0.589, 0.3617], ["C", "2i", 0.363, 0.2909, 0.1799], ["C", "2i", 0.3753, 0.3898, 0.4825], ["C", "2i", 0.4787, 0.6972, 0.3788], ["H", "2i", 0.0836, 0.8211, 0.6144], ["H", "2i", 0.1258, 0.862, 0.878], ["H", "2i", 0.1479, 0.1945, 0.8943], ["H", "2i", 0.2342, 0.6616, 0.2568], ["H", "2i", 0.4621, 0.2867, 0.9354], ["H", "2i", 0.463, 0.8519, 0.2863], ["H", "2i", 0.5051, 0.326, 0.1981], ["O", "2i", 0.1784, 0.1618, 0.5972]], "relaxed_in": "r²SCAN+rVV10", "starting_structure": "a measured one from the Crystallography Open Database"}, "ground_state": {"method": "r²SCAN+rVV10", "program": "our DFT code", "energy_above_hull_meV_per_atom": 198, "magnetic_order": "none"}, "notes_on_the_results": {"notes": ["VASP then ran DD-RSH-CAM on five of the defect's structures and on the perfect cell, with the atoms held. Those are the states that were stable in r²SCAN or might become so, and the hybrid hasn't tested any other charge. The valence-band top is the perfect cell's highest level, moved by r²SCAN's step from its k-point to the true top, and the gap of 4.9 eV is DD-RSH-CAM's by our DFT code. DD-RSH-CAM's share of exact exchange falls from 100% at short range to 32% at long range, which is the inverse of the crystal's electronic permittivity, and is half way between at 0.4 Å.", "A charge of −1 isn't counted, since its last carriers may belong to the host, and stay near the defect only in so small a cell. But it may be a real state of the defect.", "As the Fermi level rises through the gap, the defect's charge seems to go from +1 to 0, then −1. (+1/0) lies 1.83 eV above the valence-band top and 3.12 eV below the conduction-band bottom. (0/−1) isn't settled, and came out 4.57 eV above the valence-band top and 0.38 eV below the conduction-band bottom.", "Counting from the valence-band top, the study from r²SCAN+rVV10's energies, in HSE06's gap of 3.6 eV, has (+1/0) at 1.19 eV. That puts (+1/0) 2.39 eV below HSE06's conduction-band bottom.", "At a charge of 0, with two unpaired electrons and 33% of the atoms' spin on one C, its nearest C (at first 1.23 Å away) moves about 0.25 Å outwards. At a charge of −1, with one unpaired electron and 34% of the atoms' spin on one C, its nearest C (at first 1.23 Å away) moves about 0.15 Å outwards. At a charge of +1, with one unpaired electron and 55% of the atoms' spin on one C, its nearest C (at first 1.23 Å away) moves about 0.3 Å outwards.", "At a charge of +2, DD-RSH-CAM leaves a force of 1.8 eV/Å, net of any in the perfect cell, on an atom of a localised state that misses being stable by 0.17 eV, so that state might gain up to some tenths of an eV by relaxing.", "The remaining notes are on the crystal's structure and ground state.", "Its volume ends 9% smaller than in the measured structure from which it began. The calculation leaves out thermal and zero-point expansion."]}, "run_times": {"this_property": ["Our DFT code, r²SCAN DFPT permittivity and Born charges with their ground state (36 atoms, 60 k-points, further k-points of its own for the field's response): 28 s on 16 vCPUs (Intel Xeon).", "Our DFT code, RPA@r²SCAN dielectric matrix at one q-point with its ground state (36 atoms, 4 k-points, 1,387 empty bands, 150 eV screening cutoff): 91 s on 16 vCPUs (Intel Xeon).", "Our DFT code, DD-RSH-CAM single point (36 atoms, 32 k-points): 3.3 min on 16 vCPUs (Intel Xeon).", "Our DFT code, DD-RSH-CAM's screened stand-in single point with band energies (36 atoms, 32 k-points, bands at 1 k-point): 3.5 min on 16 vCPUs (Intel Xeon).", "Our DFT code, r²SCAN single point, 2 runs (36 atoms): 6 s (32 k-points) and 9 s (120 k-points) on 16 vCPUs (AMD EPYC).", "Our DFT code, r²SCAN single point with band energies, 4 runs (36 atoms): from 8 s (32 k-points, bands at 38 k-points) to 12 s (32 k-points, bands at 118 k-points) on 16 vCPUs (AMD EPYC), summing to 37 s.", "Our DFT code, HSE06 single point with band energies (36 atoms, 32 k-points, bands at 1 k-point): 3.3 min on 16 vCPUs (AMD EPYC).", "Our DFT code, r²SCAN DFPT Γ-point phonons, permittivity and Born charges with their ground state (36 atoms, 60 k-points, further k-points of its own for the field's response): 89 s on 16 vCPUs (AMD EPYC).", "pydefect, finite-size charge corrections, 16 runs: 2 to 3 s each on 4 vCPUs, summing to 36 s.", "Its runs, timed or not, include those on the perfect crystal, and the semilocal search for the defect's structures."]}}